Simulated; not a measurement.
{"material": "amorphous Si₅₄B₄₀Li₆ oxide", "nominal_atomic_percent": {"B": 14.76, "Li": 2.21, "O": 63.1, "Si": 19.93}, "how_its_cells_were_made": "The learned potential PET-MAD-S 1.6 cooled 6 melts of about 100 atoms (starting temperature 4100 to 4500 K) at 110 to 120 K/ps, with its pressure corrected to DFT's, to 45% of their starting temperature, and then to 300 K in a few ps. VASP, in r²SCAN+rVV10 without spin, then relaxed each glass's atoms and volume at 0 K. Springs kept the hot anions from pairing. So fast a quench leaves more disorder than a real glass has, and the composition may really crystallise or unmix.", "cell": "Number 4 of 6. One cell's values scatter about the glass's.", "atoms_in_the_cell": {"B": 14, "Li": 2, "O": 62, "Si": 20}, "structure": {"method": "A learned potential's quench, last relaxed in r²SCAN+rVV10 by our DFT code.", "cubic_cell_side_angstrom": 10.804, "positions_angstrom": {"B": [[5.63, 9.76, 1.52], [8.75, 5.07, 10.46], [5.89, 0.99, 2.97], [9.17, 0.8, 0.02], [9.21, 4.24, 4.04], [7.27, 2.05, 0.67], [9.2, 4.22, 8.27], [4.97, 2.56, 1.2], [1.49, 9.06, 10.69], [4.2, 10.06, 5.44], [6.46, 7.35, 1.95], [8.76, 2.83, 6.16], [2.28, 3.35, 6.6], [5.9, 8.25, 5.66]], "Li": [[8.68, 5.62, 5.79], [7.37, 2.69, 8.92]], "O": [[0.61, 8.49, 0.74], [4.39, 0.56, 5.8], [0.82, 6.51, 8.52], [1.57, 5.94, 6.01], [5.11, 4.97, 7.41], [1.84, 4.81, 3.64], [6.89, 0.33, 6.61], [8.47, 3.71, 5.19], [1.64, 7.41, 2.91], [7.71, 1.99, 1.96], [6.05, 2.56, 0.33], [10.26, 5.07, 4.69], [3.8, 6.49, 3.85], [1.24, 8.39, 6.84], [0.83, 1.63, 9.34], [2.87, 5.62, 1.38], [10.25, 8.87, 3.13], [10.2, 6.49, 2.01], [6.34, 1.33, 4.21], [9.96, 1.4, 0.96], [6.2, 7.11, 4.96], [0.51, 10.3, 5.06], [5.68, 8.4, 1.56], [8.35, 4.23, 9.48], [9.07, 10.5, 7.8], [3.93, 5.16, 9.81], [5.65, 6.94, 9.04], [1.13, 3.39, 5.86], [8.0, 1.5, 10.43], [3.45, 3.52, 5.92], [4.71, 9.34, 8.85], [9.6, 8.16, 8.65], [9.32, 10.34, 10.36], [9.6, 6.11, 10.2], [7.28, 9.08, 9.28], [3.29, 6.84, 7.79], [2.86, 8.94, 0.02], [2.96, 9.55, 5.41], [5.0, 1.82, 2.34], [9.09, 1.53, 5.88], [3.16, 0.45, 9.57], [2.28, 3.29, 7.96], [8.58, 3.19, 7.47], [9.6, 0.6, 3.33], [6.17, 10.51, 2.53], [3.87, 3.27, 0.89], [1.68, 0.13, 7.34], [8.31, 4.9, 0.92], [1.69, 3.94, 10.42], [1.01, 9.81, 9.63], [9.75, 3.24, 3.11], [7.8, 7.36, 1.8], [5.47, 4.67, 4.75], [6.32, 8.34, 6.95], [5.23, 9.26, 5.05], [9.22, 5.62, 7.66], [5.85, 2.68, 6.45], [8.79, 9.81, 5.22], [8.33, 5.24, 3.46], [5.9, 6.2, 2.49], [10.56, 3.91, 8.62], [5.01, 10.39, 0.47]], "Si": [[5.87, 1.23, 5.74], [3.95, 9.95, 10.14], [1.09, 3.22, 9.09], [3.08, 4.51, 0.23], [1.75, 6.92, 7.27], [4.97, 4.0, 6.13], [0.27, 7.83, 2.18], [10.0, 10.09, 4.14], [4.46, 5.96, 8.53], [10.01, 6.6, 8.72], [9.31, 1.88, 2.4], [6.01, 8.43, 8.52], [2.55, 6.07, 2.91], [8.67, 5.99, 2.09], [1.66, 0.32, 8.94], [5.35, 6.1, 4.0], [8.83, 9.5, 9.05], [1.57, 9.81, 6.17], [0.99, 4.79, 5.01], [8.48, 0.12, 6.37]]}}, "density": {"method": "The volume that VASP's r²SCAN+rVV10 gave after the learned potential's quench.", "known_error": "It was 4% from the measured density (root mean square) in 45 oxide glasses and dense films.", "g_per_cm3": 2.26}, "thermal_conductivity": {"method": "Calculated by the harmonic theory of Allen and Feldman, in r²SCAN+rVV10 without spin, by our plane-wave PAW DFT code. That relaxed the cell's atoms again at its volume, to 0.003 eV/Å, and found its force constants by perturbation theory, at 500 eV and Γ. They were interpolated to 4×4×4 wavevectors, with the long-ranged forces of the Born charges. A mode's diffusivity sums its couplings to the others by the heat flux, and we gave that sum's delta function a Gaussian's standard deviation of 1.7 meV, which is four spacings of the lower half of the modes. The modes have Bose–Einstein statistics, and the structure is frozen at every temperature. Anharmonicity, the long free paths of sound waves, any electrons' heat and a film's interfaces are left out.", "known_error": "It usually reads low, and it failed its check on films. For about 55 bulk oxide glasses at room temperature, it gave a median 0.8 of the measured value, and 0.65 to 1.1 for eight in ten. About a quarter of those were measured as diffusivities, which we multiplied by our own heat capacities. For 19 oxide and nitride films the median was 0.8 too, but that range was 0.5 to 1.6, and it predicted the changes between one laboratory's films no better than assuming none. In–Zn and In–Ga–Zn oxides read 0.45 to 0.75, and no oxide of Hf or Zr could be checked. Other temperatures are nearly unchecked, and the cold values can be much lower still, as Si₃N₄'s was at 100 K.", "at_300_k_w_per_m_k": 0.874, "along_x_y_and_z_at_300_k_w_per_m_k": [0.674, 0.937, 1.01], "by_temperature_w_per_m_k": {"100 K": 0.418, "150 K": 0.586, "200 K": 0.71, "250 K": 0.802, "300 K": 0.874, "400 K": 0.978, "500 K": 1.05, "600 K": 1.09}}, "dielectric_response": {"method": "Perturbation theory in r²SCAN+rVV10 by our DFT code, on a shifted 2×2×2 mesh, with the ions' part from the harmonic modes at Γ. One soft mode can dominate that part in a cell.", "known_error": "These weren't themselves checked against measurements. In 356 oxide cells both constants were a median 2% above those of a method in VASP, whose static constant erred by about 25% against measured oxides. That one was 1.6 to 1.8 times too high for five of nine films with much La or Zr, and only 0.4 to 0.6 of the four highest measured constants, those of Nb₂O₅, SrTa₂O₆, LaLuO₃ and a bismuth borate.", "electronic_dielectric_constant": 2.26, "static_dielectric_constant": 4.14, "mean_born_charges_e": {"B": 2.26, "Li": 1.11, "O": -1.61, "Si": 3.3}}, "run_times": ["r²SCAN+rVV10 relaxation, perturbation theory with a field and Allen–Feldman sums in our DFT code (98 atoms): 396 s on 16 vCPUs (AMD EPYC)."]}